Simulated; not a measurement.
{"material": "Ge/MgS₀.₉₃₇₅Se₀.₀₆₂₅ on Ge(110)", "family": "junctions between semiconductors of different families", "design": {"substrate": "Ge", "face": "110", "first": "Ge", "second": "MgS0.9375Se0.0625"}, "junction": "Ge/MgS₀.₉₃₇₅Se₀.₀₆₂₅ on Ge(110)", "substrate": "Ge", "face": "110", "method": "VASP. Each layer is strained to the substrate's lattice and relaxed in r²SCAN+rVV10. Its band edges are HSE06's, plus the shift that spin–orbit coupling gives the valence edge in r²SCAN. A superlattice of the two, relaxed in r²SCAN, lines them up. An alloy's conduction edge is the centre of its lowest unfolded valley. Its valence edge comes from the centre of its cell's three top levels, split again by the standard three-band formula, with its parents' calculated splitting under this strain and the cell's own strength of spin–orbit coupling.", "check_against_measurements": {"summary": "Against 14 measured junctions between families, the barrier for holes missed by 0.38 eV on average and by up to 0.75. Ten have germanium or its tin alloy as one side, six of them from one laboratory, and all ten steps came out too large in size. Only two join a III–V to a II–VI, and both came out about 0.2 eV too small. The other two, with silicon and copper chloride, came out 0.6 eV too small, and silicon-rich layers were left out of these rules after that was seen. Ten were measured on (001), where the offset depends on the interface's make-up, and all were calculated on (110). Barriers for electrons missed by 0.34 on average, their changes were no better than predicting none, and the gaps weren't scored.", "properties": {"barrier for holes": {"bar": "missed, with values 0.38 eV off on average against a bar of 0.34, though its error in a change is 0.17 where predicting no change has 0.49", "least_change_taken_as_resolved": "0.65 eV"}}, "failed": {"barrier for electrons": "an error in a change of 0.34 eV, against a bar of 0.17 and 0.33 for predicting no change"}}, "limits": "The atoms are at rest and the interfaces abrupt. Each layer is taken as coherent and uniform, whether or not it could be grown so. This method's gaps are mostly too small, by up to about 0.3 eV in cubic III–V compounds, 0.5 in cubic II–VI ones and 0.9 in ZnO, so it can close a narrow gap that is really open. Real interfaces between families mix and dope each other, which is left out. Against the centre of the top levels in cells of 256 atoms, in r²SCAN without spin–orbit coupling, an alloy's valence edge was mostly within 0.04 eV, but up to 0.12 too low in alloys of very unlike anions, whose highest, partly localised level lay up to 0.18 above it. The small cell also mixes the valleys, so the conduction edge can lie 0.3 eV above the cell's lowest level, and is then uncertain by about 0.1.", "definition": "A barrier is the step in energy that a carrier meets in passing from the first layer into the second, as the mean of the superlattice's two interfaces. For electrons it is the second layer's conduction edge less the first's, and for holes the first layer's valence edge less the second's.", "barriers_eV": {"HSE06": {"electrons": 0.475, "holes": 3.107}, "HSE06 with spin–orbit coupling": {"electrons": 0.475, "holes": 3.151}}, "alignment_as_calculated": "of type I, with both carriers in the first layer, though its smaller barrier is near enough to zero for the method's error to change the type", "first_layer": {"material": "Ge", "cell": "four atoms", "unstrained_a_by_Vegards_law_A": 5.65, "mean_strain_in_plane_percent": 0.0, "strain_along_growth_axis_percent": -0.0, "mean_tensile_stress_in_plane_GPa": -0.1, "mean_bond_lengths_A": {"Ge–Ge": 2.447}, "band_gap_eV": {"HSE06": 0.812, "HSE06 with spin–orbit coupling": 0.716}, "HSE06_valleys_above_conduction_edge_eV": {"L": [-0.0, -0.0, 0.0, 0.0], "Γ": [0.09], "Δ": [0.24, 0.24, 0.24], "X": [0.44, 0.44, 0.44]}, "r2SCAN_splitting_of_top_two_valence_bands_eV": 0.0, "structure_before_relaxing": {"cell_A": [[3.995, 0.0, 0.0], [0.0, 5.65, 0.0], [0.0, 0.0, 3.995]], "symbols": ["Ge", "Ge", "Ge", "Ge"], "positions_A": [[0.0, 0.0, 0.999], [0.0, 1.412, 2.996], [1.998, 2.825, 2.996], [1.998, 4.238, 0.999]]}, "structure_after_relaxing": {"cell_A": [[3.995, 0.0, 0.0], [0.0, 5.65, 0.0], [0.0, 0.0, 3.995]], "symbols": ["Ge", "Ge", "Ge", "Ge"], "positions_A": [[0.0, 0.0, 0.999], [0.0, 1.412, 2.996], [1.998, 2.825, 2.996], [1.998, 4.238, 0.999]]}}, "second_layer": {"material": "MgS0.9375Se0.0625", "cell": "one special quasirandom structure of 32 atoms", "unstrained_a_by_Vegards_law_A": 5.665, "mean_strain_in_plane_percent": -0.26, "strain_along_growth_axis_percent": 0.29, "mean_tensile_stress_in_plane_GPa": -0.3, "mean_bond_lengths_A": {"Mg–S": 2.446, "Mg–Se": 2.533}, "band_gap_eV": {"HSE06": 4.394, "HSE06 with spin–orbit coupling": 4.342}, "HSE06_valleys_above_conduction_edge_eV": {"Γ": [0.0], "X": [0.32, 0.32, 0.31], "Δ": [0.52, 0.52, 0.51], "L": [1.73, 1.73, 1.7, 1.7]}, "splitting_of_top_two_valence_bands_from_its_parents_under_this_strain_eV": 0.019, "small_cells_own_highest_level_above_the_valence_edge_eV": 0.011, "structure_before_relaxing": {"cell_A": [[7.99, 0.0, 0.0], [0.0, 11.3, 0.0], [0.0, 0.0, 8.024]], "symbols": ["Mg", "S", "Mg", "S", "Mg", "S", "Mg", "S", "Mg", "S", "Mg", "S", "Mg", "S", "Mg", "S", "Mg", "S", "Mg", "S", "Mg", "S", "Mg", "S", "Mg", "S", "Mg", "S", "Mg", "S", "Mg", "Se"], "positions_A": [[0.0, 0.0, 1.003], [0.0, 1.412, 3.009], [1.998, 2.825, 3.009], [1.998, 4.238, 1.003], [0.0, 0.0, 5.015], [0.0, 1.412, 7.021], [1.998, 2.825, 7.021], [1.998, 4.238, 5.015], [0.0, 5.65, 1.003], [0.0, 7.062, 3.009], [1.998, 8.475, 3.009], [1.998, 9.888, 1.003], [0.0, 5.65, 5.015], [0.0, 7.062, 7.021], [1.998, 8.475, 7.021], [1.998, 9.888, 5.015], [3.995, 0.0, 1.003], [3.995, 1.412, 3.009], [5.993, 2.825, 3.009], [5.993, 4.238, 1.003], [3.995, 0.0, 5.015], [3.995, 1.412, 7.021], [5.993, 2.825, 7.021], [5.993, 4.238, 5.015], [3.995, 5.65, 1.003], [3.995, 7.062, 3.009], [5.993, 8.475, 3.009], [5.993, 9.888, 1.003], [3.995, 5.65, 5.015], [3.995, 7.062, 7.021], [5.993, 8.475, 7.021], [5.993, 9.888, 5.015]]}, "structure_after_relaxing": {"cell_A": [[7.99, 0.0, 0.0], [0.0, 11.3, 0.0], [0.0, 0.0, 8.035]], "symbols": ["Mg", "S", "Mg", "S", "Mg", "S", "Mg", "S", "Mg", "S", "Mg", "S", "Mg", "S", "Mg", "S", "Mg", "S", "Mg", "S", "Mg", "S", "Mg", "S", "Mg", "S", "Mg", "S", "Mg", "S", "Mg", "Se"], "positions_A": [[-0.0, 0.025, 1.004], [0.012, 1.417, 3.021], [1.998, 2.843, 3.022], [1.998, 4.222, 1.012], [0.056, 0.033, 5.043], [0.006, 1.441, 7.038], [1.998, 2.854, 7.029], [1.999, 4.256, 5.019], [0.002, 5.617, 1.005], [0.017, 7.053, 2.981], [1.997, 8.499, 2.99], [1.997, 9.905, 0.993], [0.001, 5.676, 4.999], [0.011, 7.026, 7.045], [1.997, 8.455, 7.054], [1.997, 9.859, 5.035], [3.995, 0.024, 1.005], [3.982, 1.417, 3.022], [5.992, 2.811, 3.033], [5.993, 4.211, 1.012], [3.938, 0.033, 5.045], [3.989, 1.44, 7.04], [5.992, 2.851, 7.005], [5.994, 4.259, 5.007], [3.993, 5.618, 1.005], [3.978, 7.054, 2.98], [5.993, 8.426, 2.935], [5.993, 9.904, 1.0], [3.996, 5.677, 4.998], [3.984, 7.027, 7.045], [5.993, 8.409, 7.11], [5.992, 9.857, 5.029]]}}, "superlattice_before_relaxing": {"cell_A": [[7.99, 0.0, 0.0], [0.0, 11.3, 0.0], [0.0, 0.0, 32.051]], "symbols": ["Ge", "Ge", "Ge", "Ge", "Ge", "Ge", "Ge", "Ge", "Ge", "Ge", "Ge", "Ge", "Ge", "Ge", "Ge", "Ge", "Ge", "Ge", "Ge", "Ge", "Ge", "Ge", "Ge", "Ge", "Ge", "Ge", "Ge", "Ge", "Ge", "Ge", "Ge", "Ge", "Ge", "Ge", "Ge", "Ge", "Ge", "Ge", "Ge", "Ge", "Ge", "Ge", "Ge", "Ge", "Ge", "Ge", "Ge", "Ge", "Ge", "Ge", "Ge", "Ge", "Ge", "Ge", "Ge", "Ge", "Ge", "Ge", "Ge", "Ge", "Ge", "Ge", "Ge", "Ge", "Mg", "S", "Mg", "S", "Mg", "S", "Mg", "S", "Mg", "S", "Mg", "S", "Mg", "S", "Mg", "S", "Mg", "S", "Mg", "S", "Mg", "S", "Mg", "S", "Mg", "S", "Mg", "S", "Mg", "S", "Mg", "Se", "Mg", "S", "Mg", "S", "Mg", "S", "Mg", "S", "Mg", "S", "Mg", "S", "Mg", "S", "Mg", "S", "Mg", "S", "Mg", "S", "Mg", "S", "Mg", "S", "Mg", "S", "Mg", "S", "Mg", "S", "Mg", "Se"], "positions_A": [[7.99, 0.0, 0.999], [7.99, 1.412, 2.996], [1.998, 2.825, 2.996], [1.998, 4.238, 0.999], [7.99, 0.0, 4.994], [7.99, 1.412, 6.992], [1.998, 2.825, 6.992], [1.998, 4.238, 4.994], [7.99, 0.0, 8.989], [7.99, 1.412, 10.987], [1.998, 2.825, 10.987], [1.998, 4.238, 8.989], [7.99, 0.0, 12.984], [7.99, 1.412, 14.982], [1.998, 2.825, 14.982], [1.998, 4.238, 12.984], [7.99, 5.65, 0.999], [7.99, 7.062, 2.996], [1.998, 8.475, 2.996], [1.998, 9.888, 0.999], [7.99, 5.65, 4.994], [7.99, 7.062, 6.992], [1.998, 8.475, 6.992], [1.998, 9.888, 4.994], [7.99, 5.65, 8.989], [7.99, 7.062, 10.987], [1.998, 8.475, 10.987], [1.998, 9.888, 8.989], [7.99, 5.65, 12.984], [7.99, 7.062, 14.982], [1.998, 8.475, 14.982], [1.998, 9.888, 12.984], [3.995, 0.0, 0.999], [3.995, 1.412, 2.996], [5.993, 2.825, 2.996], [5.993, 4.238, 0.999], [3.995, 0.0, 4.994], [3.995, 1.412, 6.992], [5.993, 2.825, 6.992], [5.993, 4.238, 4.994], [3.995, 0.0, 8.989], [3.995, 1.412, 10.987], [5.993, 2.825, 10.987], [5.993, 4.238, 8.989], [3.995, 0.0, 12.984], [3.995, 1.412, 14.982], [5.993, 2.825, 14.982], [5.993, 4.238, 12.984], [3.995, 5.65, 0.999], [3.995, 7.062, 2.996], [5.993, 8.475, 2.996], [5.993, 9.888, 0.999], [3.995, 5.65, 4.994], [3.995, 7.062, 6.992], [5.993, 8.475, 6.992], [5.993, 9.888, 4.994], [3.995, 5.65, 8.989], [3.995, 7.062, 10.987], [5.993, 8.475, 10.987], [5.993, 9.888, 8.989], [3.995, 5.65, 12.984], [3.995, 7.062, 14.982], [5.993, 8.475, 14.982], [5.993, 9.888, 12.984], [7.99, 0.025, 16.984], [0.012, 1.417, 19.002], [1.998, 2.843, 19.003], [1.998, 4.222, 16.992], [0.056, 0.033, 21.024], [0.006, 1.441, 23.019], [1.998, 2.854, 23.009], [1.999, 4.256, 21.0], [0.002, 5.617, 16.986], [0.017, 7.053, 18.962], [1.997, 8.499, 18.971], [1.997, 9.905, 16.974], [0.001, 5.676, 20.979], [0.011, 7.026, 23.026], [1.997, 8.455, 23.035], [1.997, 9.859, 21.015], [3.995, 0.024, 16.986], [3.982, 1.417, 19.003], [5.992, 2.811, 19.013], [5.993, 4.211, 16.993], [3.938, 0.033, 21.025], [3.989, 1.44, 23.02], [5.992, 2.851, 22.986], [5.994, 4.259, 20.987], [3.993, 5.618, 16.985], [3.978, 7.054, 18.961], [5.993, 8.426, 18.916], [5.993, 9.904, 16.98], [3.996, 5.677, 20.978], [3.984, 7.027, 23.025], [5.993, 8.409, 23.091], [5.992, 9.857, 21.01], [7.99, 0.025, 25.019], [0.012, 1.417, 27.037], [1.998, 2.843, 27.038], [1.998, 4.222, 25.027], [0.056, 0.033, 29.059], [0.006, 1.441, 31.054], [1.998, 2.854, 31.045], [1.999, 4.256, 29.035], [0.002, 5.617, 25.021], [0.017, 7.053, 26.997], [1.997, 8.499, 27.006], [1.997, 9.905, 25.009], [0.001, 5.676, 29.014], [0.011, 7.026, 31.061], [1.997, 8.455, 31.07], [1.997, 9.859, 29.051], [3.995, 0.024, 25.021], [3.982, 1.417, 27.038], [5.992, 2.811, 27.048], [5.993, 4.211, 25.028], [3.938, 0.033, 29.06], [3.989, 1.44, 31.055], [5.992, 2.851, 31.021], [5.994, 4.259, 29.022], [3.993, 5.618, 25.02], [3.978, 7.054, 26.996], [5.993, 8.426, 26.951], [5.993, 9.904, 25.016], [3.996, 5.677, 29.013], [3.984, 7.027, 31.06], [5.993, 8.409, 31.126], [5.992, 9.857, 29.045]]}, "superlattice_after_relaxing": {"cell_A": [[7.99, 0.0, 0.0], [0.0, 11.3, 0.0], [0.0, 0.0, 32.051]], "symbols": ["Ge", "Ge", "Ge", "Ge", "Ge", "Ge", "Ge", "Ge", "Ge", "Ge", "Ge", "Ge", "Ge", "Ge", "Ge", "Ge", "Ge", "Ge", "Ge", "Ge", "Ge", "Ge", "Ge", "Ge", "Ge", "Ge", "Ge", "Ge", "Ge", "Ge", "Ge", "Ge", "Ge", "Ge", "Ge", "Ge", "Ge", "Ge", "Ge", "Ge", "Ge", "Ge", "Ge", "Ge", "Ge", "Ge", "Ge", "Ge", "Ge", "Ge", "Ge", "Ge", "Ge", "Ge", "Ge", "Ge", "Ge", "Ge", "Ge", "Ge", "Ge", "Ge", "Ge", "Ge", "Mg", "S", "Mg", "S", "Mg", "S", "Mg", "S", "Mg", "S", "Mg", "S", "Mg", "S", "Mg", "S", "Mg", "S", "Mg", "S", "Mg", "S", "Mg", "S", "Mg", "S", "Mg", "S", "Mg", "S", "Mg", "Se", "Mg", "S", "Mg", "S", "Mg", "S", "Mg", "S", "Mg", "S", "Mg", "S", "Mg", "S", "Mg", "S", "Mg", "S", "Mg", "S", "Mg", "S", "Mg", "S", "Mg", "S", "Mg", "S", "Mg", "S", "Mg", "Se"], "positions_A": [[7.993, 0.094, 1.107], [7.989, 1.687, 2.979], [1.998, 3.097, 3.016], [1.997, 4.345, 0.925], [7.99, 0.245, 4.972], [7.991, 1.661, 6.974], [1.998, 3.074, 7.014], [1.998, 4.485, 5.019], [7.99, 0.248, 8.973], [7.991, 1.659, 10.97], [1.998, 3.071, 11.016], [1.998, 4.484, 9.013], [7.99, 0.276, 12.979], [7.989, 1.516, 15.079], [1.998, 2.907, 14.868], [1.998, 4.513, 13.008], [7.992, 5.735, 1.117], [7.989, 7.343, 2.975], [1.998, 8.754, 3.001], [1.998, 9.998, 0.9], [7.99, 5.898, 4.968], [7.99, 7.309, 6.974], [1.998, 8.722, 7.012], [1.998, 10.133, 5.014], [7.991, 5.897, 8.973], [7.991, 7.308, 10.969], [1.998, 8.721, 11.017], [1.998, 10.135, 9.012], [7.991, 5.927, 12.98], [7.987, 7.174, 15.076], [1.998, 8.565, 14.879], [1.998, 10.164, 13.011], [3.993, 0.094, 1.107], [3.996, 1.687, 2.979], [5.993, 3.101, 3.006], [5.993, 4.345, 0.908], [3.995, 0.245, 4.972], [3.995, 1.661, 6.974], [5.993, 3.074, 7.012], [5.993, 4.485, 5.015], [3.995, 0.248, 8.973], [3.995, 1.659, 10.97], [5.993, 3.071, 11.018], [5.993, 4.484, 9.013], [3.995, 0.276, 12.979], [3.996, 1.516, 15.079], [5.993, 2.912, 14.876], [5.993, 4.515, 13.011], [3.993, 5.735, 1.117], [3.997, 7.344, 2.975], [5.993, 8.76, 3.015], [5.993, 10.001, 0.916], [3.995, 5.898, 4.968], [3.995, 7.309, 6.974], [5.993, 8.721, 7.017], [5.993, 10.134, 5.026], [3.995, 5.897, 8.973], [3.995, 7.308, 10.969], [5.993, 8.72, 11.014], [5.993, 10.135, 9.013], [3.994, 5.927, 12.98], [3.998, 7.174, 15.076], [5.993, 8.569, 14.863], [5.993, 10.166, 13.001], [7.993, -0.165, 17.062], [0.012, 1.214, 19.077], [1.998, 2.608, 18.994], [1.998, 4.043, 16.987], [0.059, -0.18, 21.057], [0.008, 1.211, 23.051], [1.998, 2.618, 23.003], [1.998, 4.011, 20.999], [0.003, 5.472, 17.038], [0.015, 6.811, 19.073], [1.998, 8.226, 19.004], [1.998, 9.693, 17.014], [-0.0, 5.416, 21.056], [0.013, 6.822, 23.047], [1.998, 8.25, 23.002], [1.998, 9.652, 20.998], [3.993, -0.165, 17.062], [3.984, 1.214, 19.077], [5.993, 2.585, 19.009], [5.993, 4.04, 17.006], [3.936, -0.18, 21.058], [3.988, 1.211, 23.051], [5.993, 2.605, 22.998], [5.993, 4.01, 21.0], [3.993, 5.472, 17.038], [3.98, 6.811, 19.073], [5.993, 8.162, 18.913], [5.993, 9.696, 16.984], [3.996, 5.416, 21.056], [3.983, 6.822, 23.047], [5.993, 8.201, 23.047], [5.993, 9.651, 20.97], [7.992, -0.221, 25.028], [0.008, 1.199, 27.019], [1.998, 2.605, 26.968], [1.998, 4.012, 24.991], [0.058, -0.192, 29.028], [0.009, 1.241, 31.036], [1.998, 2.685, 30.988], [1.998, 4.014, 28.943], [0.006, 5.406, 25.027], [0.013, 6.814, 27.017], [1.998, 8.242, 26.962], [1.998, 9.669, 24.986], [0.0, 5.404, 29.019], [0.016, 6.847, 31.034], [1.998, 8.312, 30.974], [1.998, 9.657, 28.936], [3.993, -0.222, 25.028], [3.987, 1.199, 27.019], [5.993, 2.593, 26.972], [5.993, 4.013, 24.991], [3.937, -0.192, 29.028], [3.986, 1.241, 31.036], [5.993, 2.666, 30.973], [5.993, 4.015, 28.939], [3.989, 5.406, 25.027], [3.982, 6.814, 27.017], [5.993, 8.187, 26.91], [5.993, 9.67, 24.984], [3.995, 5.404, 29.019], [3.979, 6.847, 31.033], [5.993, 8.246, 31.06], [5.993, 9.652, 28.956]]}, "run_times": ["r²SCAN+rVV10 relaxation of a strained layer in VASP, 2 runs (4 to 32 atoms): 65 to 6,194 s each on 16 vCPUs (AMD EPYC, Intel Xeon).", "r²SCAN and HSE06 levels of a strained layer in VASP, 2 runs (4 to 32 atoms): 246 to 1,101 s each on 16 vCPUs (AMD EPYC, Intel Xeon).", "r²SCAN levels of a strained layer, without and with spin–orbit coupling, in VASP, 2 runs (4 to 32 atoms): 62 to 642 s each on 16 vCPUs (AMD EPYC, Intel Xeon).", "r²SCAN relaxation of the superlattice in VASP (128 atoms): 4,877 s on 60 vCPUs (AMD EPYC)."]}